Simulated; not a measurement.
{"formula": "Ag6CuF8", "space_group": "C2/m", "property": "effective masses", "method": {"name": "r²SCAN without spin–orbit coupling or phonons, as the bare bands' conductivity masses, averaged over each edge's carriers at 300 K", "program": "The DFT code and BoltzTraP2 26.3.1", "known_error": "We have no test on magnets or on bands as narrow as its holes', whose masses depend strongly on the functional, and whose real carriers often hop as small polarons."}, "notes": ["A carrier's mass is the harmonic mean over directions.", "The distance to the next band is the least at one k-point, among the states within 0.1 eV of the edge.", "A density-of-states mass is that of one band with both spins which would hold as many carriers.", "The moments are held in their order, which a real crystal may have lost at 300 K. Another order, even of nearly the same energy, can halve or double a heavy mass.", "Coordinates of k are in the reciprocal axes of the conventional cell.", "The remaining notes are on the crystal's structure and ground state.", "r²SCAN can choose the wrong magnetic order, or give one to a crystal that really has none."], "caution": "Some of these results are doubtful; see the notes after them.", "values": {"electron_mass_mₑ": 0.48, "electron_masses_by_direction_mₑ": {"along b": 0.42, "at 12° from a": 0.44, "at 12° from the normal to the ab plane": 0.6}, "electron_density_of_states_mass_mₑ": 0.35, "effective_density_of_conduction_states_at_300_K_per_cm3": 5.1e+18, "conduction_bottom_at": "Γ", "distance_to_the_next_conduction_band_of_its_spin_eV": 0.78, "distance_to_the_conduction_bottom_of_the_other_spin_eV": 0.04, "hole_mass_mₑ": 15, "hole_masses_by_direction_mₑ": {"at 15° from c": 8.4, "along b": 16, "at 15° from the normal to the bc plane": 45}, "hole_density_of_states_mass_mₑ": 12, "effective_density_of_valence_states_at_300_K_per_cm3": 1.1e+21, "valence_top_at": "zone-boundary point k = (0, 1, 0)", "distance_to_the_next_valence_band_of_its_spin_eV": 0.31, "distance_to_the_valence_top_of_the_other_spin_eV": 0.36}, "structure": {"cell": {"a": 6.791, "b": 12.342, "c": 5.088, "beta": 93.37}, "sites": [["Ag", "4i", 0.3993, 0, 0.7382], ["Ag", "8j", 0.193, 0.2044, 0.2527], ["Cu", "2a", 0, 0, 0], ["F", "4h", 0, 0.3383, 0.5], ["F", "4i", 0.2324, 0, 0.2216], ["F", "8j", 0.1309, 0.1261, 0.7903]], "relaxed_in": "r²SCAN", "starting_structure": "a calculated one from the Alexandria database"}, "ground_state": {"method": "r²SCAN", "program": "dft", "energy_above_hull_meV_per_atom": 50, "magnetic_order": "ferromagnetic", "kind_of_order_is_decided_in_this_method": false}, "notes_on_the_results": {"notes": ["The valence band comes within 0.02 eV of its top at Γ too.", "HSE06 puts the valence top near k = (0.33, 1, 0), so the holes' masses may differ from these.", "The gap of these bands, 0.31 eV, is well under HSE06's, 2.04, but HSE06 can overstate the gaps of such compounds, so either may be the nearer.", "The remaining notes are on the crystal's structure and ground state.", "The crystal's relaxation began in space group P-31m with 15 atoms in the primitive cell, and didn't keep that symmetry.", "The magnetic order is undecided, since the lowest states are too close to rank with confidence.", "Without a U, the gap in r²SCAN of a compound with moments on an open d shell can be several times too narrow."]}, "run_times": {"this_property": ["r²SCAN single point with band energies, 7 runs (15 atoms, 192 k-points, spin-polarised): from 18 s (bands at 1 k-point) to 45 s (bands at 320 k-points) on 16 vCPUs (AMD EPYC), summing to 3.6 min.", "BoltzTraP2, band interpolation and Boltzmann transport (15 atoms, 6 bands, 470 irreducible k-points): 22 s on 4 vCPUs (Intel Xeon).", "Together these used 59 vCPU-minutes."]}}